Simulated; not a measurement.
{"what": "The passage of one Pd atom through graphene with a four-atom hole (one C and its three neighbours).", "series": ["Metals through graphene with a four-atom hole (one C and its three neighbours) (the metal changes)", "Pd through openings in graphene (the opening changes)"], "method": "Plane-wave PAW DFT in our DFT code, with a smooth cutoff about 390 eV, Gaussian smearing of 0.05 eV, a dipole correction and a search for lower electronic states at each minimum and top. Structures, and every value that names no other method, are from r²SCAN+rVV10 on a shifted 2×2 k-mesh, at its own lattice constant. The values of HSE06+rVV10, rev-vdW-DF2, RPBE are single points at those structures, and not their own minima or saddles. HSE06's rVV10 has our DFT code's own fitted damping. RPBE has no dispersion. Each value under energies includes the change that r²SCAN+rVV10 gave on a shifted 4×4 k-mesh. The periodic cell is neutral, with one guest, and the sheet free-standing, with no substrate, metal film or field. Energies are static, with no zero-point or thermal terms, and with collinear spin and no spin–orbit coupling.", "search": "The learned potential PET-MAD-S 1.6 proposed the structures: it dropped the atom on up to ten spots of each face (or of one, where they're alike) and put it at 16 random places in the sheet, all within 3.0 Å of the defect's middle. The minima and tops given here were then relaxed in r²SCAN+rVV10, with every atom free and the cell fixed, the tops by a climbing elastic band. The atom was also dropped into the widest channel in r²SCAN+rVV10 itself. The path is the lowest over all those hops, which may be joined through copies by symmetry. Hops that looked far lower than the highest weren't climbed. No path was tried on which the atom stays behind in place of one of the sheet's, so a lower route may exist.", "lab_check": "The barriers are unchecked, as we found no measured one for a metal's passage through a known opening. Against related measurements, mostly on supported sheets or bulk crystals, r²SCAN+rVV10 missed two of our marks. Taking a top under the free atom's energy plus 0.3 eV as passable, it gave 4 of 5 reported outcomes (3 of them inferred with DFT's help), but not the only one that was blocked, Au at bilayer silica. For K on graphene it gave a binding 46% (0.46 eV) stronger, and a height just over 7% lower, than those on graphite, against marks of 25% and 7%. It met our marks on 6 bond lengths in graphene's holes (1.2% off on average; 4 are EXAFS fits of N-doped carbon powders) and on adatoms' sites and magnetism (5 of 6 right, but not Co's site).", "known_errors": "The search can miss a lower path or minimum. A second one, with other random starts and twice the effort, moved 5 of 58 random cases' barriers by over 0.1 eV: one down by 0.4 eV (53%), and four up by 8 to 14%. Another learned potential led DFT to a barrier over 0.1 eV lower in 2 of 27 (by 4 to 5%), and to such a deeper minimum in 1 of 28 (by 7% of its binding). Cells about twice as large moved 10 barriers by 0.05 eV on average (1.5% of their mean, but 45% of the smallest), and their binding energies by up to 7%, though the cases that depend most on the k-mesh weren't among them. In 4 cases VASP, on the same structures, differed by up to 0.02 eV in the barrier (at most 8%) and up to 0.13 eV in the binding energy (29% of that one).", "definitions": "A minimum counts if the guest has pulled none of the sheet's atoms from its place and lies within 3.8 Å of the defect's axis, or else only where no other was found. A landing is the lowest such one that an atom dropped from that side relaxed into, which can lie within the sheet, or at which the proposed paths stopped at over 0.5 Å from the middle on that side, if the way from there has the same top. A barrier is the path's top over that landing, so it leaves out the energy to get away again afterwards. The binding energy is the free atom's and the empty sheet's, less that of the deepest minimum that counts, which needn't lie on the path. A height is over the sheet's middle plane, as that lies about the atom. The solid metal is fcc Pd.", "empty_sheet": {"cell": "C68", "unstrained_lattice_constant_A": 2.455, "faces_are_alike": true, "widest_straight_channel_radius_to_the_nuclei_A": 2.25, "buckling_A": 0.0, "cell_moment_muB": {"r²SCAN+rVV10": 1.0, "HSE06+rVV10": 1.0, "rev-vdW-DF2": 0.0, "RPBE": 0.0}, "about_the_moments": "On the finer k-mesh r²SCAN+rVV10 gives the cell 1.23 μB, so these moments, and the splitting of any levels, come partly from the coarser one.", "work_function_of_the_upper_face_eV": 4.83, "about": "This is the lowest form that was found from starts near the plain cut. One whose atoms have hopped to other sites could be lower.", "largest_move_as_the_opening_relaxed_A": 0.43}, "free_atom_moment_muB": {"r²SCAN+rVV10": 0.0, "HSE06+rVV10": 0.0, "rev-vdW-DF2": 0.0, "RPBE": 0.0}, "outcome": "From above the atom relaxes as far as it does from below, so no barrier was found on the way in. What holds it back is the depth of its minimum. Another drop stopped further out, at a height of 1.8 Å and 1.7 eV higher in r²SCAN+rVV10, and the hop in from there wasn't climbed. In r²SCAN+rVV10 the opening holds the atom 2.5 eV more tightly than the perfect sheet does, so getting away costs more than passing.", "energies": {"barrier_from_above_eV": {"r²SCAN+rVV10": 0.0}, "binding_energy_eV": {"r²SCAN+rVV10": 4.03, "HSE06+rVV10": 3.48, "rev-vdW-DF2": 3.3, "RPBE": 2.09}, "deepest_minimum_over_the_solid_metal_eV": {"r²SCAN+rVV10": 0.41}, "deepest_minimum_over_an_adatom_on_the_perfect_sheet_eV": {"r²SCAN+rVV10": -2.51, "HSE06+rVV10": -2.29, "rev-vdW-DF2": -1.99, "RPBE": -1.44}}, "agreement": {"binding_energy": "The 4 functionals span 1.94 eV (48% of r²SCAN+rVV10's value), and agree on the sign."}, "landing_from_above": {"height_A": 0.0, "nearest_neighbours_A": {"C": [1.91, 1.91]}, "guest_hirshfeld_moment_muB": 0.0, "guest_bader_charge_e": 0.43, "sheet_bonds_opened": ["C–C from 1.73 to 2.57 Å"], "largest_move_of_a_sheet_atom_A": 0.42, "cell_moment_muB": {"r²SCAN+rVV10": 0.0, "HSE06+rVV10": 0.0, "rev-vdW-DF2": 0.0, "RPBE": 0.0}, "about_the_moments": "On the finer k-mesh r²SCAN+rVV10 gives the cell 0.25 μB, so these moments, and the splitting of any levels, come partly from the coarser one.", "work_function_of_the_upper_face_eV": 4.49}, "structures": {"about": "Cartesian positions in Å, from r²SCAN+rVV10, of the guest and of 24 of the sheet's atoms about its way.", "cell": [[14.728, 0.0, 0.0], [-7.364, 12.755, 0.0], [0.0, 0.0, 14.0]], "empty": ["C -0.87 2.08 0.00", "C -1.16 3.49 0.00", "C 2.44 -4.18 0.00", "C 1.37 -1.79 0.00", "C 2.44 -2.75 0.00", "C 2.23 -0.29 0.00", "C 3.61 -0.74 0.00", "C 0.87 2.08 0.00", "C 2.08 1.20 0.00", "C 0.00 4.28 0.00", "C 1.16 3.49 0.00", "C 3.71 -2.14 0.00", "C 4.84 -0.02 0.00", "C 3.50 2.02 0.00", "C 4.80 1.39 0.00", "C -3.61 -0.74 0.00", "C -3.71 -2.14 0.00", "C -2.44 -2.76 0.00", "C -2.24 -0.28 0.00", "C -3.50 2.02 0.00", "C -2.09 1.21 0.00", "C 0.00 -4.04 0.00", "C -1.37 -1.79 0.00", "C 0.00 -2.41 0.00"], "landing_from_above": ["Pd 0.56 -0.32 0.00", "C -0.94 2.10 0.00", "C -1.15 3.51 0.00", "C 2.42 -4.24 0.00", "C 1.14 -2.14 0.00", "C 2.38 -2.81 0.00", "C 2.43 0.08 0.00", "C 3.62 -0.66 0.00", "C 1.06 2.18 0.00", "C 2.36 1.47 0.00", "C 0.00 4.31 0.01", "C 1.19 3.57 0.00", "C 3.62 -2.09 0.00", "C 4.88 0.03 0.00", "C 3.64 2.16 0.00", "C 4.88 1.44 0.00", "C -3.61 -0.76 0.00", "C -3.73 -2.16 0.01", "C -2.49 -2.82 0.00", "C -2.29 -0.23 0.00", "C -3.51 2.03 0.00", "C -2.13 1.23 0.00", "C -0.06 -4.23 0.00", "C -1.36 -2.01 0.00", "C -0.10 -2.78 0.00"]}, "run_times": ["relaxation with r²SCAN+rVV10 in our DFT code (2 atoms): 4 s on 8 vCPUs (AMD EPYC).", "starting structures, relaxed by the learned potential PET-MAD-S 1.6 (68 atoms): 57 s on 4 vCPUs (AMD EPYC).", "r²SCAN+rVV10 relaxations in our DFT code, with searches for lower electronic states, 23 runs (68 to 69 atoms): 73 to 294 s each on 16 vCPUs (AMD EPYC, AMD EPYC 9755, Intel Xeon).", "a search for resting places and paths, by the learned potential PET-MAD-S 1.6 (69 atoms): 130 s on 8 vCPUs (AMD EPYC).", "single points in our DFT code, with searches for lower electronic states, by r²SCAN+rVV10, rev-vdW-DF2, RPBE, 4 runs (1 to 69 atoms): 144 to 494 s each on 16 vCPUs (AMD EPYC, Intel Xeon).", "HSE06+rVV10 single point in our DFT code, started from r²SCAN+rVV10's, with searches for lower electronic states, 4 runs (1 to 69 atoms): 21 to 44 s each on one H200.", "r²SCAN+rVV10 relaxation of the solid metal in our DFT code (1 atoms): 17 s on 8 vCPUs (AMD EPYC)."]}